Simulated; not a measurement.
{"formula": "IrInGa", "space_group": "P-62m", "property": "Mössbauer parameters", "of": {"nucleus": "193Ir"}, "method": {"name": "r²SCAN", "program": "dft", "known_error": "These runs use's own PAW data, which differ from the ground state's."}, "notes": ["Spin–orbit coupling is left out, which can move the gradients at and beside Ir and In. In our tests it moved some heavy elements' by next to nothing, and Bi's in Bi₂Se₃ by over half."], "values": {"sites": {"Ir1": {"isomer_shift_mm_per_s": 0.44, "quadrupole_splitting_mm_per_s": 3.16, "Vzz_1e21_V_per_m2": 20.5, "asymmetry": 0, "Vzz_axis": "along c"}, "Ir2": {"isomer_shift_mm_per_s": -0.03, "quadrupole_splitting_mm_per_s": 1.11, "Vzz_1e21_V_per_m2": 7.19, "asymmetry": 0, "Vzz_axis": "along c"}}, "mean_isomer_shift_mm_per_s": 0.12}, "structure": {"cell": {"a": 6.989, "c": 3.663}, "sites": [["Ir", "1a", 0, 0, 0], ["Ir", "2d", "1/3", "2/3", 0.5], ["In", "3f", 0.3948, 0, 0], ["Ga", "3g", 0.7383, 0, 0.5]], "relaxed_in": "r²SCAN", "starting_structure": "a calculated one from the Alexandria database"}, "ground_state": {"method": "r²SCAN", "program": "dft", "energy_above_hull_meV_per_atom": 79, "magnetic_order": "none"}, "notes_on_the_results": {"notes": ["The parameters are for atoms at rest. Velocities are for the γ ray of 73 keV. The splitting has the sign of eQVzz, for the ground level's tabulated quadrupole moment Q of +751 mb (Stone, IAEA, INDC(NDS)-0833, 2021). A site's number counts its element's sites in the structure's order.", "By Löwdin's projections in the DFT code, Ir1's d orbitals hold 8.18 electrons, and dxy + dx²−y² − (dxz + dyz)/2 − dz² is +0.05, with z along the axis of Vzz; Ir2's d orbitals hold 8.23 electrons, and dxy + dx²−y² − (dxz + dyz)/2 − dz² is −0.08, with z along the axis of Vzz. These counts move charge from anions to cations, so they compare only between sites with like neighbours, and to about 0.03 electron. A positive imbalance makes Vzz more positive, but uneven p orbitals, which aren't counted, often outweigh it.", "The isomer shift is against Ir metal, from the density at the nucleus by a straight line that is fitted to the measured shifts of 7 sites. So few sites make the known error itself unsure, and five of them are complex ions, which we calculated in salts of our own choice.", "The remaining notes are on the crystal's structure and ground state.", "Another structure of this formula, one from Alexandria in space group Pnma, lies 75 meV per atom below the crystal."]}, "run_times": {"this_property": ["r²SCAN single point with electric field gradients (9 atoms, 3,168 k-points): 1.8 min on 4 vCPUs (Intel Xeon).", "r²SCAN single point with electric field gradients on a coarser k-mesh as a check (9 atoms, 1,377 k-points): 34 s on 4 vCPUs (Intel Xeon).", "r²SCAN single point (9 atoms, 686 k-points): 47 s on 4 vCPUs (Intel Xeon).", "Together these used 13 vCPU-minutes."]}}